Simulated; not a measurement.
{"formula": "Y2ScAu2", "space_group": "P4/mbm", "property": "magnetic moments under pressure", "method": {"name": "r²SCAN, from cells of slightly less and more volume with the shape and atoms relaxed, at 0 K", "program": "dft", "known_error": "In our tests of r²SCAN on three strongly magnetic metals, the net moment's fall with pressure was within 12% of the measured one in two of them, but three times too small in YFe₂, and in 29 crystals whose d ln m/d ln V was 1 or more, another meta-GGA found no magnetic order in half, and typically differed by a factor of two in the rest."}, "notes": ["The values leave out spin–orbit coupling.", "The remaining notes are on the crystal's structure and ground state.", "r²SCAN can give a metal moments that are too large, or that the real one lacks, and can choose the wrong order."], "structure": {"cell": {"a": 7.94, "c": 3.827}, "sites": [["Y", "4g", 0.1638, 0.6638, 0], ["Sc", "2b", 0, 0, 0.5], ["Au", "4h", 0.3647, 0.8647, 0.5]], "relaxed_in": "r²SCAN", "starting_structure": "a calculated one from the Alexandria database"}, "values": {"log_moment_slope_with_log_volume": 1.78, "hydrostatic_bulk_modulus_GPa": 83.3}, "ground_state": {"method": "r²SCAN", "program": "dft", "energy_above_hull_meV_per_atom": 79, "magnetic_order": "ferromagnetic"}, "notes_on_the_results": {"notes": ["With 2% less and more volume (steps of 0.02 in ln V), and the shape and atoms relaxed, in the same magnetic order, the pressure changes by +1.73 and −1.60 GPa, which is a bulk modulus of 83.3 GPa. Each 1% of volume changes a by 0.29% and c by 0.42%.", "The integral of the spin density's size, which is 0.29 μB per atom, changes by −4.14% when squeezed and by +2.97% when stretched, so d ln m/d ln V is 1.78. The net moment changes by −0.059 and +0.042 μB per formula unit."]}, "run_times": {"this_property": ["r²SCAN relaxation in a fixed cell, 7 runs (10 atoms, 400 k-points, spin-polarised): from 16 s (2 steps) to 36 s (1 step) on 16 vCPUs, summing to 2.6 min."]}}